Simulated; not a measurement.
{"property": "core-level binding energies and their shifts (XPS)", "surface": "Si(100)-(2×1), with one OH and one H on each dimer, and every OH on the same side of the row", "species": "MgCp2 (bis(cyclopentadienyl)magnesium), adsorbed whole. Its Mg is bonded to 1 O of the surface.", "structure_from": "r²SCAN+rVV10 in our DFT code relaxed it, after a search with a learned potential. It's the lowest structure found in which the adsorbate stays whole, and its reactions, which may lead lower, weren't searched for. In that functional it lies at -0.69 eV from the clean slab and the free adsorbate.", "series": ["Core levels after adsorption of the compounds MCp2 on Si(100)-(2×1), with one OH and one H on each dimer, and every OH on the same side of the row, changing the central atom M", "Core levels after adsorption of MgCp2 on the hydroxylated (100) faces of Si and Ge, changing the share of Ge", "Core levels after adsorption of MgCp2 on Si(100), changing how the surface is ended"], "slab": "The slab was cut from the bulk crystal, with 7 atomic layers and an H-capped back. The lowest 2 layers and their H are held. The best arrangements from annealing with the learned potential PET-MAD-S were at most 0.01 eV lower in DFT. Here its cell has 56 Si, 34 H, 4 O, Mg and 10 C in all, on 1.18 nm², which makes 0.85 of the added species per nm². The clean face is metastable, as a rearranged form of a slab of 84 atoms lies about 0.8 eV lower in r²SCAN+rVV10.", "definition": "A binding energy is the energy that takes one electron out of that atom's core shell, with the other electrons relaxed and the nuclei held, as in the main line of an X-ray photoelectron spectrum (XPS). It counts from the clean face's vacuum level, with the substrate's own lines held where they are on the clean face, as spectra are aligned in practice. A measured spectrum counts from the sample's Fermi level, and so lies several eV lower, so it's the distances between the lines here, the substrate's included, that compare with one. A shift is this line less the other, so that a positive one is a higher binding energy. Its initial-state part is the change in the depth of the shell's Kohn–Sham level without a hole, and its final-state part is the rest, which is negative where the hole is better screened. Satellites, multiplets and vibrations are left out.", "method": "Plane-wave PAW DFT in VASP 6.6.1, in r²SCAN, HSE06 and PBEsol, all on that one structure, with a cutoff of 450 eV, real-space projectors, Gaussian smearing of 0.05 eV, a shifted 2×2 mesh, and the Coulomb kernel cut off across the vacuum. The PAW files are Si_GW, H, O, Mg_GW and C. Each energy is the difference of two self-consistent total energies, with and without the hole (ΔSCF). The hole is spherical and has no spin, and the rest of the core is frozen. The runs have no spin. The electron leaves the slab. Our own classical correction turns the thin slab, with a hole in every cell, into a thick solid with one hole. It treats the hole as a charge in a layered dielectric (after Komsa and Pasquarello, Phys. Rev. Lett. 110, 095505, 2013), whose permittivity is the slab's own answer to a field in r²SCAN. With a hole the bands' fillings are held, with few or no empty bands, so VASP's warnings of too few bands and of their order are expected. The energy is minimised until a step gains under 3 meV, or for at most 16 steps (twice, if those still gain over 30), in PBEsol from the ground state's orbitals, and then in each other functional from the last one's. That aims at the state which grows out of the ground state, though where the hole pulls an empty level down, electrons can drift into it. HSE06 took one point of that mesh, plus r²SCAN's change from there to the whole mesh. Charges are Bader's, from critic2, and count the hole's own. They're only a rough guide to a shift, since a hole makes its atom's basin swell, and the border between two atoms of one element moves easily. So a species' gain of Bader electrons overstates what the hole draws from the slab, most of all where its atom is bonded to the surface. A bond here is a distance within about 0.4 Å of the sum of two covalent radii.", "scale": "The calculation gives only differences, so each functional is made to match one measured line of each element, which no shift depends on: Mg 2p3/2 at 49.5 eV from the Fermi level in magnesium (as given by the X-Ray Data Booklet), with HSE06 made to match r²SCAN on MgCp2 gas instead; C 1s at 290.84 eV in CH4 gas (as given by Wang and Chong, 2025); O 1s at 539.9 eV in H2O gas (as given by Ozaki et al., 2016); Si 2p3/2 at 107.1 eV in SiH4 gas (our estimate from the 107.3 eV that Ozaki et al., 2016 give for Si 2p, which we take for the doublet's centre). ", "known_errors": "Our lab check was on bare and ended faces of Si, Ge, diamond and SiC, small organic molecules on Si and Ge, and bare III–V faces. r²SCAN missed 31 measured shifts between two lines of one element in one sample by 0.12 eV on average, or 25% of their mean size (HSE06 by 0.12 eV and PBEsol by 0.14 eV), and by 0.6 at most, and had the right sign in 24 of the 25 of 0.2 eV or more. It missed 6 distances between lines of unlike elements by 0.17 eV on average, or 0.06% (HSE06 by 0.16 eV and PBEsol by 0.24 eV), and by 0.3 at most. In a change of those from one species or surface to another it missed by 0.23 eV, or 25% of the changes' mean size. That met our own marks. It had no case like this one, with such a species on this sort of substrate, so these values' errors may be larger. The scale of Mg is set in a metallic crystal, and carries over to other materials less well. On such scales r²SCAN's binding energies of gases were off from measurements by -0.1 to +0.1 eV for Sn, -1.2 to -0.3 eV for Ti, -1.1 to -0.3 eV for Cr, +0.3 to +0.4 eV for Fe and +0.2 to +0.9 eV for Co (at most 0.3%), and no other element was tested. A distance between such a line and another element's has that error too, and shifts between like compounds should be surer. On the molecules by which we chose the PAW files, r²SCAN's shifts differed on average from those of all-electron PySCF, whose whole core relaxes, by 0.29 eV for Mg (12%; 4 molecules; 0.07 eV in the final-state part alone), 0.05 eV for C (1%; 10 molecules; 0.03 eV in the final-state part alone), 0.03 eV for O (2%; 8 molecules; 0.05 eV in the final-state part alone) and 0.18 eV for Si (7%; 6 molecules; 0.11 eV in the final-state part alone). In tests on a few insulators and semiconductors, a line moved by 0.03 eV on average and 0.16 at most with the holes twice as far apart, at the same coverage (21 holes, in PBEsol); by 0.03 eV on average and 0.10 at most with a thicker slab (9 holes, in PBEsol); by 0.01 eV on average and 0.08 at most with a finer k-mesh (15 holes, in PBEsol); by 0.03 eV on average and 0.13 at most with a cutoff of 600 eV and exact projectors (9 holes, in r²SCAN). No shift of a surface species from a free molecule was checked against measurements, and such a one also has the error of the face's vacuum level. The lines are for this coverage, and include the field of the species in the other cells. In three PBEsol tests outside metals, a quarter of the coverage moved a line by 0.14 to 0.37 eV, or 14 to 27% of the species' change to the vacuum level. A line also depends on its structure: bonds 0.02 Å shorter moved one molecule's Hf 4f by 0.22 eV.", "substrate": {"about": "Its own lines are of a hole on one atom near the clean slab's middle, which is only 6 Å under its outermost atoms, moved by their initial-state shifts to the mean of that element's atoms there.", "binding_energy_eV": {"Si 2p3/2": {"r²SCAN": 103.57, "HSE06": 103.68, "PBEsol": 103.71}}, "standard_deviation_of_those_atoms'_levels_in_r²SCAN_eV": {"Si": 0.15}, "electronic_permittivity_in_the_slab's_middle_in_r²SCAN": 11.2, "change_of_the_vacuum_level_from_the_clean_face's_in_r²SCAN_eV": 0.52}, "lines": [{"line": "Mg 2p3/2", "atom": "Mg1", "which_is": "Mg in MgCp2, bonded to 10 C, and to O of the surface", "atoms_like_it_with_itself": 1, "bond_lengths_ang": {"C": "2.32 to 2.49", "surface O": [2.21]}, "height_over_the_clean_face's_outermost_heavy_atom_ang": 1.9, "binding_energy_eV": {"r²SCAN": 55.4, "HSE06": 55.42, "PBEsol": 55.16}, "shifts": [{"from": "free MgCp2's Mg bonded to 10 C", "eV": {"r²SCAN": -1.26, "HSE06": -1.24, "PBEsol": -1.34}, "initial-state_part_in_r²SCAN_eV": -0.2, "final-state_part_in_r²SCAN_eV": -1.06}], "in_r²SCAN": {"bader_charge_without_and_with_the_hole_e": [1.68, 2.16], "species'_gain_of_bader_electrons_with_the_hole": 0.12, "correction_for_the_hole's_images_already_included_eV": 3.27}}, {"line": "C 1s", "atom": "C2", "which_is": "C in MgCp2, bonded to H, 2 C and Mg", "atoms_like_it_with_itself": 10, "bond_lengths_ang": {"H": [1.08], "C": [1.42, 1.42], "Mg": [2.34]}, "height_over_the_clean_face's_outermost_heavy_atom_ang": 2.6, "binding_energy_eV": {"r²SCAN": 288.22, "HSE06": 288.26, "PBEsol": 288.32}, "shifts": [{"from": "free MgCp2's C bonded to H, 2 C and Mg", "eV": {"r²SCAN": -1.75, "HSE06": -1.75, "PBEsol": -1.76}, "initial-state_part_in_r²SCAN_eV": -0.6, "final-state_part_in_r²SCAN_eV": -1.15}], "in_r²SCAN": {"bader_charge_without_and_with_the_hole_e": [-0.2, -1.31], "species'_gain_of_bader_electrons_with_the_hole": 0.08, "range_of_the_like_atoms'_initial-state_shifts_from_this_one_eV": [-0.14, 0.36], "correction_for_the_hole's_images_already_included_eV": 3.36}}, {"line": "O 1s", "atom": "O3", "which_is": "surface O bonded to H and Si, and to Mg of the species", "atoms_like_it_with_itself": 1, "bond_lengths_ang": {"H": [0.98], "Si": [1.71], "species Mg": [2.21]}, "hydrogen_bonds": ["donated to O, 1.98 Å from the H"], "height_over_the_clean_face's_outermost_heavy_atom_ang": 0.0, "binding_energy_eV": {"r²SCAN": 536.7, "HSE06": 536.66, "PBEsol": 536.64}, "in_r²SCAN": {"bader_charge_without_and_with_the_hole_e": [-1.51, -0.97], "correction_for_the_hole's_images_already_included_eV": 2.87}}], "agreement_of_the_functionals": {"shifts_whose_sign_they_agree_on": 2, "shifts_whose_sign_they_disagree_on": 0, "their_mean_span": "0.06 eV, or 4% of the shifts' mean size"}, "clean_face's_top_atoms'_binding_energies_in_r²SCAN_eV": ["O bonded to H and Si, 0.0 Å deep: 536.60"], "structure": {"about": "In Å, with z along the outward normal. The atoms with lines are numbered, and the rest of the species and the slab's nearest atoms follow.", "cell_ang": [[10.872, 0.0, 0.0], [0.0, 10.872, 0.0], [0.0, 0.0, 26.0]], "atoms": ["Mg1 0.00 0.00 0.00", "C2 1.79 1.35 0.69", "O3 1.13 -0.32 -1.87", "C 1.10 0.98 1.87", "C -0.18 1.58 1.84", "C -0.30 2.30 0.63", "C 0.92 2.17 -0.08", "H 2.80 1.06 0.44", "H 1.49 0.37 2.67", "H -0.95 1.48 2.59", "H -1.16 2.88 0.31", "H 1.15 2.64 -1.03", "C -1.67 -1.32 1.29", "C -2.29 -0.77 0.15", "C -1.65 -1.30 -1.00", "C -0.63 -2.20 -0.55", "C -0.65 -2.20 0.87", "H -1.92 -1.10 2.32", "H -3.10 -0.06 0.15", "H -1.91 -1.08 -2.02", "H 0.07 -2.74 -1.17", "H 0.01 -2.77 1.50", "H 1.80 0.40 -1.80", "Si 1.29 -1.10 -3.39", "H -2.03 -3.42 -1.28", "H 3.70 2.28 -1.37", "O 3.26 1.72 -2.01", "H 0.56 -6.02 -2.02", "H -2.11 2.15 -2.05", "H -4.86 -0.55 -2.04", "O -2.40 -4.00 -1.98", "Si -0.59 -2.12 -4.48", "Si -1.59 -4.04 -3.43", "Si 2.19 0.56 -4.78", "H 3.33 -3.24 -2.00", "Si 2.95 -2.89 -3.40", "Si -3.41 0.73 -4.66"]}, "run_times": ["the ground state of a slab in VASP, in PBEsol and then r²SCAN, with its answer to a field (105 atoms): 463 s on 16 vCPUs (AMD EPYC).", "the ground state of a slab in VASP, in PBEsol and then r²SCAN and then HSE06 (105 atoms): 519 s on 16 vCPUs (AMD EPYC).", "a core hole of a slab in VASP, in PBEsol and then r²SCAN, 3 runs (105 atoms): 280 to 378 s each on 16 vCPUs (AMD EPYC).", "a core hole of a slab in VASP, in PBEsol and then r²SCAN and then HSE06, 3 runs (105 atoms): 375 to 582 s each on 16 vCPUs (AMD EPYC)."]}